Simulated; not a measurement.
{"material": "amorphous Hf₂La₂O₇ on GaAs", "family": "amorphous insulators on silicon, germanium and other cubic channels", "design": {"channel": "GaAs", "host": "Hf", "guest": "La", "share": 0.5, "nitrogen": 0}, "what": "one cell of amorphous Hf₂La₂O₇", "formula": "Hf18La18O63", "method": "Quenched from the melt with the learned potential PET-MAD, which also gave the vibrations, and relaxed with its cell in r²SCAN (our DFT code). The gap with vibrations is from one snapshot, so its difference from the gap at rest is noisy. A gap is at Γ. It passes over one filled level for every 20 anions, and up to as many empty ones that are spread over fewer than ten atoms. The optical permittivity is from r²SCAN in VASP.", "check_against_measurements": {"summary": "This method failed its check, against internal photoemission from one group on 12 channels and photoemission from seven groups on silicon. Between channels, a change in the insulator's conduction edge over the channel's valence edge was 0.68 eV off (root mean square), where 0.5 was allowed and predicting no change gives 0.70. A change of insulator was 0.69 eV off for electrons, against 0.64, and 0.87 for holes, against 0.92. Without silica, both were about twice as far off as predicting no change. Against internal photoemission, the conduction edges of insulators other than silica lay 0.5 eV too low on silicon, on average, and 0.5 eV too high on germanium. Barriers for holes were 0.7 eV too high on average, and Al₂O₃'s and HfO₂'s on silicon 0.9 to 2.3 eV too high. Nine of the alloy channels weren't compared, SiGe among them. The channel's gap, which the barrier for electrons subtracts, is unchecked, as are the density, the permittivity and the bonds.", "properties": {}}, "caveats": ["By our own rule, a cell is partly crystallised if its cations' strongest Bragg peak is over half a perfect crystal's. Glassy ones have 0.15 to 0.4 of it, and some lie between.", "The hybrid's gaps of these glasses can miss those of real films by about 2 eV either way. Silica's is 9.9 eV against a measured 8.9 (Afanas'ev and Stesmans, 2000)."], "quench_ps": 13.8, "partly_crystallised": true, "density_g_cm3": 7.406, "optical_permittivity_zz": 4.053, "gap_ev": {"r2scan": 4.274, "hse06": 5.352, "dielectric_dependent_pbe0": 6.068, "dielectric_dependent_pbe0_with_vibrations": 5.652}, "cations": {"Hf": {"anions_around": 5.889, "median_bond_angstrom": 2.08}, "La": {"anions_around": 7.222, "median_bond_angstrom": 2.493}}, "largest_force_left_ev_angstrom": 0.038, "structure_from_learned_potential": {"lattice_angstrom": [[11.485, 0.0, 0.0], [0.0, 11.485, 0.0], [0.0, 0.0, 11.485]], "sites_fractional": [["O", 0.1312, 0.0699, 0.9553], ["Hf", 0.7515, 0.5244, 0.1637], ["Hf", 0.7255, 0.6929, 0.603], ["Hf", 0.7766, 0.7774, 0.1811], ["O", 0.219, 0.2762, 0.4712], ["O", 0.5193, 0.2303, 0.9605], ["O", 0.3438, 0.8293, 0.7368], ["Hf", 0.5681, 0.253, 0.2636], ["Hf", 0.718, 0.6117, 0.8806], ["La", 0.1805, 0.8449, 0.4693], ["O", 0.8712, 0.16, 0.0456], ["O", 0.0933, 0.8671, 0.6714], ["Hf", 0.0947, 0.0852, 0.1287], ["La", 0.5701, 0.4392, 0.5757], ["O", 0.0351, 0.3752, 0.8134], ["O", 0.0922, 0.6656, 0.1207], ["O", 0.777, 0.9211, 0.2861], ["O", 0.3464, 0.6987, 0.5157], ["La", 0.2389, 0.321, 0.2598], ["O", 0.6219, 0.4044, 0.1752], ["La", 0.5034, 0.6829, 0.36], ["Hf", 0.0856, 0.7985, 0.0124], ["O", 0.8643, 0.8109, 0.6003], ["O", 0.2496, 0.8346, 0.9682], ["O", 0.4183, 0.9584, 0.1079], ["La", 0.7075, 0.1613, 0.6853], ["O", 0.8674, 0.6528, 0.2535], ["La", 0.9448, 0.5294, 0.4131], ["O", 0.758, 0.2118, 0.2669], ["Hf", 0.879, 0.4146, 0.6996], ["O", 0.4912, 0.1012, 0.3325], ["O", 0.1336, 0.6291, 0.3807], ["La", 0.2244, 0.9877, 0.7886], ["O", 0.66, 0.6004, 0.4715], ["O", 0.0315, 0.3527, 0.3259], ["O", 0.2679, 0.8151, 0.2769], ["O", 0.543, 0.8623, 0.9503], ["Hf", 0.2641, 0.557, 0.4942], ["O", 0.7235, 0.779, 0.7963], ["O", 0.8192, 0.0701, 0.5411], ["O", 0.9568, 0.8246, 0.897], ["O", 0.3559, 0.4655, 0.6129], ["La", 0.6469, 0.9747, 0.4375], ["O", 0.871, 0.4172, 0.0749], ["O", 0.8226, 0.4321, 0.2928], ["O", 0.6406, 0.586, 0.7181], ["Hf", 0.8003, 0.0615, 0.1768], ["O", 0.8657, 0.5439, 0.8327], ["O", 0.0362, 0.981, 0.4672], ["Hf", 0.9474, 0.9683, 0.6176], ["O", 0.1277, 0.6423, 0.8825], ["O", 0.3964, 0.6659, 0.1554], ["La", 0.1778, 0.3502, 0.6706], ["O", 0.0361, 0.9201, 0.1239], ["O", 0.3282, 0.387, 0.8702], ["O", 0.5327, 0.3096, 0.4222], ["O", 0.2337, 0.4844, 0.1254], ["O", 0.6336, 0.1132, 0.1215], ["O", 0.3096, 0.9938, 0.4497], ["Hf", 0.9168, 0.2993, 0.2075], ["O", 0.7802, 0.919, 0.0618], ["O", 0.643, 0.6722, 0.2073], ["O", 0.7471, 0.3491, 0.6081], ["O", 0.4127, 0.0568, 0.86], ["O", 0.815, 0.2851, 0.8161], ["La", 0.438, 0.4671, 0.0514], ["La", 0.7095, 0.289, 0.988], ["La", 0.3085, 0.6343, 0.7711], ["La", 0.528, 0.8927, 0.7353], ["O", 0.8713, 0.0182, 0.7796], ["Hf", 0.4063, 0.7881, 0.0288], ["La", 0.3974, 0.169, 0.5192], ["O", 0.4197, 0.2997, 0.1835], ["Hf", 0.2313, 0.6391, 0.2281], ["O", 0.3342, 0.5243, 0.3359], ["Hf", 0.5301, 0.0404, 0.9935], ["O", 0.9921, 0.366, 0.5752], ["Hf", 0.4115, 0.2412, 0.8228], ["O", 0.7883, 0.6734, 0.0325], ["O", 0.5218, 0.274, 0.6984], ["Hf", 0.3701, 0.9733, 0.2809], ["O", 0.509, 0.8708, 0.3257], ["O", 0.5509, 0.0496, 0.6032], ["O", 0.6623, 0.0354, 0.8677], ["O", 0.6425, 0.489, 0.9731], ["O", 0.0482, 0.122, 0.6698], ["O", 0.9628, 0.123, 0.2512], ["La", 0.0221, 0.1846, 0.4626], ["O", 0.1445, 0.5769, 0.6278], ["O", 0.6099, 0.8153, 0.5591], ["O", 0.2895, 0.1788, 0.7087], ["La", 0.9875, 0.1784, 0.8638], ["La", 0.9989, 0.6918, 0.7287], ["Hf", 0.7955, 0.9073, 0.8891], ["O", 0.0763, 0.2718, 0.1065], ["O", 0.4293, 0.6456, 0.9259], ["O", 0.2335, 0.0957, 0.2273], ["O", 0.8702, 0.5732, 0.6042], ["La", 0.0681, 0.4813, 0.996]]}, "structure_after_r2scan": {"lattice_angstrom": [[11.866, 0.313, -0.117], [0.313, 10.954, -0.139], [-0.117, -0.139, 11.605]], "sites_fractional": [["O", 0.099, 0.0119, 0.9646], ["Hf", 0.7499, 0.5119, 0.1569], ["Hf", 0.7427, 0.6944, 0.6219], ["Hf", 0.7809, 0.7774, 0.1639], ["O", 0.241, 0.3369, 0.4646], ["O", 0.4955, 0.2388, 0.9792], ["O", 0.3352, 0.8491, 0.7012], ["Hf", 0.5695, 0.2547, 0.2822], ["Hf", 0.6297, 0.6487, 0.8801], ["La", 0.2103, 0.8511, 0.495], ["O", 0.8423, 0.194, 0.0598], ["O", 0.101, 0.8578, 0.6786], ["Hf", 0.0932, 0.0576, 0.1372], ["La", 0.5781, 0.4481, 0.6066], ["O", 0.0117, 0.4107, 0.7908], ["O", 0.1246, 0.6625, 0.1018], ["O", 0.7698, 0.917, 0.277], ["O", 0.3573, 0.6781, 0.5233], ["La", 0.244, 0.3057, 0.2591], ["O", 0.6281, 0.3898, 0.1779], ["La", 0.5135, 0.6659, 0.3711], ["Hf", 0.1008, 0.8041, 0.9949], ["O", 0.8797, 0.8069, 0.6211], ["O", 0.2666, 0.8345, 0.9557], ["O", 0.4346, 0.952, 0.1145], ["La", 0.707, 0.1437, 0.703], ["O", 0.8753, 0.6408, 0.2229], ["La", 0.9604, 0.5318, 0.394], ["O", 0.7291, 0.1624, 0.3281], ["Hf", 0.8614, 0.4125, 0.6856], ["O", 0.4856, 0.1054, 0.3386], ["O", 0.1468, 0.6215, 0.3815], ["La", 0.227, 0.9974, 0.7949], ["O", 0.6632, 0.5903, 0.4969], ["O", 0.0532, 0.378, 0.2856], ["O", 0.2764, 0.816, 0.2967], ["O", 0.538, 0.8482, 0.9343], ["Hf", 0.2782, 0.5236, 0.4885], ["O", 0.7102, 0.7876, 0.7812], ["O", 0.8157, 0.0544, 0.5571], ["O", 0.9576, 0.7971, 0.8982], ["O", 0.3766, 0.4494, 0.625], ["La", 0.6481, 0.9787, 0.4304], ["O", 0.8808, 0.437, 0.0583], ["O", 0.8323, 0.4051, 0.2808], ["O", 0.5363, 0.6543, 0.7244], ["Hf", 0.7882, 0.0729, 0.1802], ["O", 0.7376, 0.5451, 0.7487], ["O", 0.034, 0.0089, 0.4912], ["Hf", 0.9614, 0.9689, 0.6366], ["O", 0.1526, 0.6471, 0.8721], ["O", 0.3954, 0.6674, 0.1542], ["La", 0.1472, 0.3295, 0.653], ["O", 0.06, 0.8885, 0.1469], ["O", 0.3055, 0.394, 0.887], ["O", 0.5333, 0.3284, 0.4352], ["O", 0.2502, 0.4695, 0.1333], ["O", 0.6299, 0.1195, 0.1245], ["O", 0.3135, 0.0111, 0.4503], ["Hf", 0.9437, 0.313, 0.1686], ["O", 0.8194, 0.9339, 0.0646], ["O", 0.6552, 0.6691, 0.2047], ["O", 0.7531, 0.3164, 0.5924], ["O", 0.4099, 0.0654, 0.8651], ["O", 0.8142, 0.2886, 0.8134], ["La", 0.4414, 0.4585, 0.0736], ["La", 0.6858, 0.2942, 0.9672], ["La", 0.3373, 0.632, 0.75], ["La", 0.5215, 0.8901, 0.7147], ["O", 0.8706, 0.0148, 0.7947], ["Hf", 0.411, 0.7865, 0.0284], ["La", 0.4027, 0.1896, 0.5195], ["O", 0.4248, 0.2987, 0.1998], ["Hf", 0.2395, 0.6432, 0.2345], ["O", 0.3523, 0.5273, 0.3316], ["Hf", 0.5274, 0.043, 0.9956], ["O", 0.9754, 0.3471, 0.5528], ["Hf", 0.4071, 0.2555, 0.8276], ["O", 0.7462, 0.7291, 0.9943], ["O", 0.5507, 0.2982, 0.7606], ["Hf", 0.3744, 0.9694, 0.2887], ["O", 0.5084, 0.8619, 0.3375], ["O", 0.5497, 0.0677, 0.6017], ["O", 0.6627, 0.0367, 0.8881], ["O", 0.6538, 0.5049, 0.9898], ["O", 0.0608, 0.1203, 0.7179], ["O", 0.9561, 0.1293, 0.238], ["La", 0.9049, 0.1862, 0.4435], ["O", 0.1604, 0.5567, 0.6175], ["O", 0.6343, 0.8236, 0.5567], ["O", 0.3013, 0.1888, 0.7015], ["La", 0.9742, 0.1843, 0.8853], ["La", 0.0199, 0.6716, 0.7217], ["Hf", 0.8013, 0.8876, 0.8961], ["O", 0.0799, 0.2492, 0.0709], ["O", 0.4584, 0.6304, 0.9324], ["O", 0.2366, 0.0827, 0.2167], ["O", 0.8858, 0.5698, 0.5908], ["La", 0.1238, 0.4797, 0.98]]}, "run_times": ["r²SCAN and HSE06 on the channel's crystal in our DFT code (8 atoms): 46 s on 16 vCPUs (Intel Xeon).", "melt, quench and vibrations of the glass with PET-MAD, 6 runs (99 atoms): 818 to 2,254 s each on 4 vCPUs (AMD EPYC, Intel Xeon).", "r²SCAN relaxation of the glass in our DFT code, 6 runs (99 atoms): 129 to 934 s each on 16 vCPUs (AMD EPYC, Intel Xeon).", "levels of the glass in our DFT code, once with HSE06 and twice with dielectric-dependent PBE0, 6 runs (99 atoms): 466 to 1,230 s each on 16 vCPUs (AMD EPYC, Intel Xeon).", "melt and quench of the insulator on the channel with PET-MAD, 10 runs (221 atoms): 683 to 1,491 s each on 16 vCPUs (AMD EPYC, Intel Xeon).", "r²SCAN relaxation of the stack in our DFT code, 10 runs (221 atoms): 325 to 814 s each on 16 vCPUs (AMD EPYC, Intel Xeon)."]}